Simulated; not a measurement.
{"formula": "AuTi2S4", "space_group": "Fd-3m", "property": "electric field gradients and quadrupole couplings", "method": {"name": "r²SCAN", "program": "dft", "known_error": "In our tests on 74 crystals, none a known magnet or with a U, 83 quadrupole couplings lay typically 10% from the measured ones, but small ones can be far off, and in four salts with nearly degenerate d orbitals Fe's Mössbauer splittings were mostly 1.6 to 3 times too large."}, "notes": ["The gradients are for atoms at rest. Vzz is the tensor's principal value of largest size. A coupling is the size of eQVzz/h, for the isotope's tabulated quadrupole moment Q (Stone, IAEA, INDC(NDS)-0833, 2021).", "Spin–orbit coupling is left out, which can move the gradients at and beside Au. In our tests it moved some heavy elements' by next to nothing, and Bi's in Bi₂Se₃ by over half.", "The gradients are those of the magnetic state, whose order, uneven filling of the orbitals or slight distortion can give a site a gradient or an asymmetry that the structure's symmetry forbids. Where it makes a site's atoms differ, the largest is given. An NQR line leaves out the hyperfine field of that order, which would split it.", "The remaining notes are on the crystal's structure and ground state.", "Without a U, r²SCAN can turn an insulating sulfide or selenide with moments into a metal, as r²SCAN did GaV₄S₈ in our tests, though most such metals had no gap in HSE06 either."], "caution": "Some of these results are doubtful; see the notes after them.", "structure": {"origin_choice": 2, "cell": {"a": 10.26}, "sites": [["Au", "8a", 0.125, 0.125, 0.125], ["Ti", "16d", 0.5, 0.5, 0.5], ["S", "32e", 0.2607, 0.2607, 0.2607]], "relaxed_in": "r²SCAN", "starting_structure": "a guess, made by putting other elements into another crystal's structure, and relaxing or resizing it with learned potentials"}, "values": {"sites": {"Au": {"Vzz_1e21_V_per_m2": 0.0}, "Ti": {"Vzz_1e21_V_per_m2": 0.72, "asymmetry": 0.0, "Vzz_axis": "along ⟨111⟩", "isotope": "49Ti", "quadrupole_coupling_size_MHz": 4.31, "highest_NQR_line_MHz": 0.925}, "S": {"Vzz_1e21_V_per_m2": 4.44, "asymmetry": 0.0, "isotope": "33S", "quadrupole_coupling_size_MHz": 7.45, "highest_NQR_line_MHz": 3.73}}}, "ground_state": {"method": "r²SCAN", "program": "dft", "energy_above_hull_meV_per_atom": 88, "magnetic_order": "ferromagnetic"}, "notes_on_the_results": {"notes": ["Among the atoms of Ti, Vzz lies along 4 different directions.", "At S, a coarser mesh of k-points may change the gradient by up to a quarter, or by 0.04 × 10²¹ V/m² where it is small.", "The remaining notes are on the crystal's structure and ground state.", "DFT often gives a metal weak moments that the real one lacks, so this one's may not be real."]}, "run_times": {"this_property": ["r²SCAN single point with electric field gradients (14 atoms, 9×9×9 k-mesh, spin-polarised): 17 s on 16 vCPUs (AMD EPYC).", "r²SCAN single point with electric field gradients (14 atoms, 7×7×7 k-mesh, spin-polarised): 30 s on 4 vCPUs (AMD EPYC).", "Together these used 6.5 vCPU-minutes."]}}